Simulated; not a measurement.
{"series": "Exchange of acac in Pd(acac)2 with a co-reactant, in the gas", "what_changes": "the co-reactant", "about": "These values are gathered from the members' own records, and the series may have further members that aren't given here. A pair of members is compared in the methods that have both. The methods disagree on it if two put it in opposite orders, each by more than any stated margin, and it's otherwise too close to tell if one is within that margin. Signs are counted likewise. A percentage is null where the mean size is within the margin. Agreement between methods doesn't show that they're right.", "quantities": [{"quantity": "the reaction's enthalpy at 298 K, in kJ/mol", "methods_and_checks": ["Single points, in Gaussian bases, on PBE0-D3(BJ) structures, with shared vibrational and spin–orbit terms. CCSD(T) is in a triple-zeta basis, with MP2's correction to quadruple zeta. A member may never have been made. The check that follows covers only the members that are marked as within it. On 30 measured exchange enthalpies (nearly all the mean, per ligand, of replacing all of a centre's halides, methyls or hydrides with HF or water), ωB97M-V is off by a mean of 5 kJ/mol (11%), and passes the marks that were set beforehand."], "members": [{"member": "H2, which leaves H on the centre and gives H–acac", "ωB97M-V": 137.8, "PBE0-D3(BJ)": 137.4, "r²SCAN-D4": 162.9, "ωB97M(2)": 158.7, "CCSD(T)": 151.5}, {"member": "HF, which leaves F on the centre and gives H–acac", "ωB97M-V": 151.0, "PBE0-D3(BJ)": 151.2, "r²SCAN-D4": 157.2, "ωB97M(2)": 168.5, "CCSD(T)": 175.9}, {"member": "NH3, which leaves NH2 on the centre and gives H–acac", "ωB97M-V": 166.5, "PBE0-D3(BJ)": 160.7, "r²SCAN-D4": 171.9, "ωB97M(2)": 176.9, "CCSD(T)": 171.4}, {"member": "H2O, which leaves OH on the centre and gives H–acac", "ωB97M-V": 172.6, "PBE0-D3(BJ)": 170.7, "r²SCAN-D4": 179.6, "ωB97M(2)": 186.6, "CCSD(T)": 188.9}], "agreement": {"margin": 4.0, "all methods": {"on_each_member's_sign": {"agree": 4, "disagree": 0}, "on_each_pair's_order": {"agree": 4, "disagree": 2}}, "PBE0-D3(BJ) against ωB97M-V": {"on_each_member's_sign": {"agree": 4, "disagree": 0}, "on_each_pair's_order": {"agree": 6, "disagree": 0}, "mean_difference": -1.98, "mean_absolute_difference_as_percent_of_the_mean_size": 1.3, "mean_absolute_difference_in_changes_between_members_as_percent_of_their_mean_size": 16.3}, "r²SCAN-D4 against ωB97M-V": {"on_each_member's_sign": {"agree": 4, "disagree": 0}, "on_each_pair's_order": {"agree": 5, "disagree": 1}, "mean_difference": 10.9, "mean_absolute_difference_as_percent_of_the_mean_size": 7.0, "mean_absolute_difference_in_changes_between_members_as_percent_of_their_mean_size": 50.0}, "ωB97M(2) against ωB97M-V": {"on_each_member's_sign": {"agree": 4, "disagree": 0}, "on_each_pair's_order": {"agree": 6, "disagree": 0}, "mean_difference": 15.7, "mean_absolute_difference_as_percent_of_the_mean_size": 10.0, "mean_absolute_difference_in_changes_between_members_as_percent_of_their_mean_size": 29.2}, "CCSD(T) against ωB97M-V": {"on_each_member's_sign": {"agree": 4, "disagree": 0}, "on_each_pair's_order": {"agree": 5, "disagree": 1}, "mean_difference": 15.0, "mean_absolute_difference_as_percent_of_the_mean_size": 9.5, "mean_absolute_difference_in_changes_between_members_as_percent_of_their_mean_size": 52.2}}}]}